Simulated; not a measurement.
{"formula": "FeSi", "space_group": "P2_13", "property": "shifts of the vibrations at Γ with pressure", "method": {"name": "harmonic modes at Γ, from force constants by displacements in r²SCAN, in cells with 2% less and more volume, with the shape and atoms relaxed, in the same magnetic order", "program": "The DFT code, with our own scripts for the modes and their slopes", "known_error": "In our only test on a metal, Sb, the slope was nearly twice the measured one, while in 14 insulators without moments, half of 62 measured slopes, all under 10 cm⁻¹ per GPa, were met within 0.4."}, "notes": ["A Grüneisen parameter is −d ln ν/d ln V, and a slope is that times the frequency over the bulk modulus, both at zero pressure and 0 K.", "The magnetic order lowers the symmetry, and so splits some lines. Their means are given.", "In our tests, two codes' Grüneisen parameters differed by up to 0.15 for lines above 170 cm⁻¹, and mostly by up to 0.4 for those from 90 to 150, and none under 90 was compared.", "The k-points can move a metal's low modes far: in our tests a denser mesh raised one by half in one metal, and made a large imaginary one real in another.", "The remaining notes are on the crystal's structure and ground state.", "r²SCAN can give a metal moments that are too large, or that the real one lacks, and can choose the wrong order."], "caution": "Some of these results are doubtful; see the notes after them.", "structure": {"cell": {"a": 4.445}, "sites": [["Fe", "4a", 0.1109, 0.1109, 0.1109], ["Si", "4a", 0.4052, 0.4052, 0.4052]], "relaxed_in": "r²SCAN", "starting_structure": "a calculated one from the Materials Project"}, "values": {"highest_mode_slope_cm-1_per_GPa": 3.6, "highest_mode_gruneisen_parameter": 1.55, "least_gruneisen_parameter_of_modes_from_50_cm-1": 1.02, "modes": [{"frequency_cm-1": 215, "symmetry": "E", "allowed_in": "Raman", "gruneisen_parameter": 1.02, "slope_cm-1_per_GPa": 1.1, "kinetic_energy_and_motion": "Fe 56%, Si 44%"}, {"frequency_cm-1": 230, "symmetry": "T", "allowed_in": "Raman and infrared", "gruneisen_parameter": 1.39, "slope_cm-1_per_GPa": 1.6, "kinetic_energy_and_motion": "Fe 66%, Si 34%"}, {"frequency_cm-1": 239, "symmetry": "A", "allowed_in": "Raman", "gruneisen_parameter": 2.06, "slope_cm-1_per_GPa": 2.5, "kinetic_energy_and_motion": "Fe 97%"}, {"frequency_cm-1": 268, "symmetry": "T", "allowed_in": "Raman and infrared", "gruneisen_parameter": 1.69, "slope_cm-1_per_GPa": 2.3, "kinetic_energy_and_motion": "Fe 73%, Si 27%"}, {"frequency_cm-1": 332, "symmetry": "T", "allowed_in": "Raman and infrared", "gruneisen_parameter": 1.86, "slope_cm-1_per_GPa": 3.2, "kinetic_energy_and_motion": "Si 56%, Fe 44%; stretches Fe–Si"}, {"frequency_cm-1": 334, "symmetry": "E", "allowed_in": "Raman", "gruneisen_parameter": 1.87, "slope_cm-1_per_GPa": 3.2, "kinetic_energy_and_motion": "Si 56%, Fe 44%; stretches Fe–Si"}, {"frequency_cm-1": 352, "symmetry": "T", "allowed_in": "Raman and infrared", "gruneisen_parameter": 2.05, "slope_cm-1_per_GPa": 3.7, "kinetic_energy_and_motion": "Si 71%, Fe 29%; stretches Fe–Si"}, {"frequency_cm-1": 403, "symmetry": "A", "allowed_in": "Raman", "gruneisen_parameter": 1.26, "slope_cm-1_per_GPa": 2.6, "kinetic_energy_and_motion": "Si 97%; stretches Fe–Si"}, {"frequency_cm-1": 457, "symmetry": "T", "allowed_in": "Raman and infrared", "gruneisen_parameter": 1.55, "slope_cm-1_per_GPa": 3.6, "kinetic_energy_and_motion": "Si 79%, Fe 21%; stretches Fe–Si"}], "bulk_modulus_GPa": 196}, "measured": ["The measured highest infrared-active phonon that isn't an LO mode is 454 cm⁻¹, the highest infrared-active mode, at 4 K, by infrared reflectivity, on a single crystal (Damascelli et al., arXiv:cond-mat/9706155, 1997).", "A measured frequency includes anharmonicity, which a harmonic one leaves out, and a mode that the measurement doesn't see can lie higher.", "Measured: bulk modulus 168.9 GPa (ultrasonic interferometry with synchrotron X-rays).", "Measured: bulk modulus 173 GPa (B20, ultrasonic spectroscopy).", "Measured: bulk modulus 184.7 GPa (B20, powder, 300 K, X-ray diffraction in diamond anvil cell)."], "ground_state": {"method": "r²SCAN", "program": "dft", "energy_above_hull_meV_per_atom": 0, "magnetic_order": "antiferromagnetic", "kind_of_order_is_decided_in_this_method": false}, "notes_on_the_results": {"notes": ["If it's really a metal, free electrons largely hide the infrared lines.", "A separate calculation of its harmonic spectrum, by frozen waves, found no imaginary mode at its own wavevectors.", "The remaining notes are on the crystal's structure and ground state.", "The magnetic order is undecided, since the lowest states are too close to rank with confidence.", "In its magnetic order, a distortion strains the crystal by up to 1.5% and shifts atoms by up to 0.05 Å, which is averaged out in the structure that is given."]}, "run_times": {"this_property": ["r²SCAN relaxation in a fixed cell, 7 runs (16 atoms, 504 k-points, spin-polarised): from 2.1 min to 5.3 min (both of those: 4 steps) on 16 vCPUs, summing to 25 min.", "r²SCAN finite-difference Γ-point phonons with their ground state, 3 runs (16 atoms, 504 k-points, spin-polarised): 83 to 89 min each on 16 vCPUs (AMD EPYC), summing to 4.3 h.", "Together these used 75 vCPU-hours."]}}